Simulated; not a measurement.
{"formula": "OsSb2", "space_group": "Pnnm", "property": "relaxed structure and ground state", "method": {"name": "SCAN", "program": "VASP 6.6.1", "in_general": "The crystal is relaxed with density functional theory in VASP, a plane-wave PAW code, using SCAN, a meta-GGA functional, with spin. DFT starts from a learned potential's guess (PET-MAD or PET-OMat) where that lies near the starting structure, and from the starting structure too where the guess goes far. A few collinear magnetic orders are tried wherever a moment survives, and the relaxation keeps the starting symmetry unless such an order lowers it. All this is at 0 K, for perfectly ordered crystals, without zero-point energy, spin–orbit coupling, a Hubbard U or long-range dispersion forces. VASP gives the energies, forces and stresses, and our own optimiser moves the atoms and the cell, with the stress corrected for the finite cutoff."}, "values": {"volume_Å3_per_atom": 21.33, "density_g_per_cm3": 11.25, "formation_energy_eV_per_atom": -0.037, "band_gap_eV": 0.37, "least_direct_gap_eV": 0.86, "magnetic_order": "none"}, "structure": {"cell": {"a": 5.925, "b": 6.682, "c": 3.233}, "sites": [["Os", "2a", 0, 0, 0], ["Sb", "4g", 0.1836, 0.358, 0]], "relaxed_in": "SCAN", "starting_structure": "a measured one from the Crystallography Open Database", "before_relaxation": {"space_group": "Pnnm", "cell": {"a": 5.938, "b": 6.696, "c": 3.204}, "sites": [["Os", "2a", 0, 0, 0], ["Sb", "4g", 0.1804, 0.3589, 0]]}}, "measured": ["Measured at 298 K: a = 5.938 Å, b = 6.696 Å and c = 3.204 Å (Bugaris et al., Inorganic Chemistry, 2014; COD 4340967). The relaxed volume is 0.5% larger. In the measured cell, the relaxed fractional coordinates put every atom within 0.02 Å of its measured place."], "notes_on_the_results": {"notes": ["Relaxed OsSb₂: space group Pnnm, 6 atoms in the primitive cell, 21.33 Å³ per atom, 11.25 g/cm³", "Neighbours: Os has 6 Sb (2 at 2.63 and 4 at 2.65 Å) and 2 Os at 3.23 Å. Sb has 3 Os (1 at 2.63 and 2 at 2.65 Å) and 1 Sb at 2.89 Å.", "Formation energy: −0.037 eV per atom, from hcp Os (space group P6_3/mmc) and rhombohedral Sb (space group R-3m).", "Magnetism: no moments survive from a start with parallel spins.", "Band gap (SCAN): 0.37 eV, indirect, from the zone-boundary point k = (0.5, 0.5, 0.5) to a point near k = (0, 0, 0.25). The least direct gap is 0.86 eV, at a point near k = (0, 0.29, 0.24). Here k is in the reciprocal axes of the conventional cell."]}, "run_times": {"this_calculation": ["VASP, SCAN single point, 3 runs (6 atoms): from 2.9 min (32 k-points, spin-polarised, light settings) to 6.5 min (192 k-points) on 4 vCPUs (AMD EPYC), summing to 13 min.", "The learned potential PET-OMat, finite-difference Hessian to precondition DFT's relaxation (6 atoms): 10 s on 4 vCPUs (AMD EPYC).", "VASP, SCAN relaxation (6 atoms, 72 k-points, 5 steps): 9.3 min on 4 vCPUs (AMD EPYC).", "VASP, SCAN single point with band energies (6 atoms, 168 k-points, bands at 214 k-points): 5.8 min on 16 vCPUs (AMD EPYC).", "Together these used 3.1 vCPU-hours."]}}